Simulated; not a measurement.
{"formula": "YPS4", "space_group": "I4_1/acd", "property": "point defect", "of": {"defect": "F on S's site", "site": ["S", "32g", 0.0882, 0.1133, 0.0034]}, "method": {"name": "DD-RSH-CAM supercell at one k-point, with the atoms held where r²SCAN left them after a search in PBEsol, and corrected for its size", "program": "VASP 6.6.1, with our DFT code for the band gap and the permittivities, and pydefect 0.10.1 for the correction", "known_error": "Seventeen donors' levels were 0.19 eV from measured ones on average, but the six deeper than 0.1 eV were 0.4 off and the worst 1.7."}, "notes": ["Charges from +1 to −1 were calculated, in a supercell of 48 atoms whose images lie 10.7 Å apart. There, at one mean-value k-point, away from Γ, VASP relaxed eleven defect structures with PBEsol, and then, with r²SCAN, the best at each charge that the defect held. A relaxation stops, often at its first step in the second functional, once it is predicted to gain under 4 meV more in the first or 8 meV in the second, and that gain is counted. One that runs out of steps may have up to 50 meV left. The size correction (after Kumagai and Oba) uses a static permittivity of 10.3 to 11.8 by axis. Of two sites it is on the one that is lowest at a charge of +1, by 0.28 eV in PBEsol. Its other charges were started only there, and on another site its levels may differ.", "Only the nearest neighbours are listed, so longer bonds may be left out.", "The remaining notes are on the crystal's structure and ground state.", "The gap in r²SCAN is typically 20 to 30% too narrow, by our tests."], "caution": "Some of these results are doubtful; see the notes after them.", "structure": {"origin_choice": 2, "cell": {"a": 10.74, "c": 19.095}, "sites": [["Y", "8a", 0, 0.25, 0.375], ["Y", "8b", 0, 0.25, 0.125], ["P", "16e", 0.0377, 0, 0.25], ["S", "32g", 0.0661, 0.0043, 0.8391], ["S", "32g", 0.0882, 0.1133, 0.0034]], "relaxed_in": "r²SCAN", "starting_structure": "a measured one from the Crystallography Open Database"}, "values": {"host_band_gap_eV": 3.75, "stable_charges": [1, -1], "transition_levels": [{"charges": "+1/-1", "above_valence_band_eV": 2.22, "below_conduction_band_eV": 1.53}]}, "ground_state": {"method": "r²SCAN", "program": "our DFT code", "energy_above_hull_meV_per_atom": 0, "magnetic_order": "none"}, "notes_on_the_results": {"notes": ["VASP then ran DD-RSH-CAM on three of the defect's structures and on the perfect cell, with the atoms held. Those are the states that were stable in r²SCAN or might become so, and the hybrid hasn't tested any other charge. The valence-band top is the perfect cell's highest level, moved by r²SCAN's step from its k-point to the true top, and the gap of 3.7 eV is DD-RSH-CAM's by our DFT code. DD-RSH-CAM's share of exact exchange falls from 100% at short range to 18% at long range, which is the inverse of the crystal's electronic permittivity, and is half way between at 0.4 Å.", "As the Fermi level rises through the gap, the defect's charge goes from +1 to −1. (+1/−1) lies 2.22 eV above the valence-band top and 1.53 eV below the conduction-band bottom. It takes more than one electron at once (negative U), and there the charge 0 lies 0.41 eV higher.", "Counting from the valence-band top, the study from r²SCAN's energies, in HSE06's gap of 3.2 eV, has (+1/−1) at 1.74 eV. That puts (+1/−1) 1.46 eV below HSE06's conduction-band bottom.", "At a charge of +1, it has 1 P at 1.60 Å, where S had 1 P at 2.04 Å and 1 Y at 2.91 Å (of which 1 Y is now 3.65 Å away), and lies 0.8 Å off the site. At a charge of −1, it has 2 Y at 2.27 Å and 1 P at 2.67 Å, where S had 1 P at 2.04 Å and 1 Y at 2.91 Å, and lies 1.1 Å off the site.", "At a charge of +1, DD-RSH-CAM leaves a force of 1.5 eV/Å, net of any in the perfect cell, on an atom, so that state might gain up to some tenths of an eV by relaxing.", "The remaining notes are on the crystal's structure and ground state.", "Only estimates put some other structures of this formula higher, so one may still be lower. They rest on stored DFT results in our DFT code's r²SCAN+rVV10, shifted by a fit to the scale of our DFT code's r²SCAN. Only the shift depends on structures that a learned potential relaxed."]}, "run_times": {"this_property": ["Our DFT code, r²SCAN DFPT permittivity and Born charges with their ground state (48 atoms, 16 k-points, further k-points of its own for the field's response): 47 s on 16 vCPUs (AMD EPYC).", "Our DFT code, RPA@r²SCAN dielectric matrix at one q-point with its ground state (48 atoms, 1 k-point, 4,594 empty bands, 100 eV screening cutoff): 8.4 min on 16 vCPUs (Intel Xeon).", "Our DFT code, DD-RSH-CAM single point (48 atoms, 2×2×2 k-mesh): 3.0 min on 32 vCPUs (Intel Xeon).", "Our DFT code, DD-RSH-CAM's screened stand-in single point with band energies (48 atoms, 2×2×2 k-mesh, bands at 2 k-points): 4.5 min on 32 vCPUs (Intel Xeon).", "Our DFT code, r²SCAN single point (48 atoms, 16 k-points): 24 s on 4 vCPUs (Intel Xeon).", "Our DFT code, HSE06 single point with band energies (48 atoms, 2×2×2 k-mesh, bands at 2 k-points): 3.5 min on 32 vCPUs (Intel Xeon).", "Our DFT code, r²SCAN single point with band energies (48 atoms, 16 k-points, bands at 4 k-points): 15 s on 16 vCPUs (Intel Xeon).", "Our DFT code, r²SCAN DFPT Γ-point phonons, permittivity and Born charges with their ground state (48 atoms, 16 k-points, further k-points of its own for the field's response): 2.5 min on 16 vCPUs (AMD EPYC).", "pydefect, finite-size charge corrections, 12 runs: 2 to 3 s each on 4 vCPUs (AMD EPYC), summing to 32 s.", "Its runs, timed or not, include those on the perfect crystal, and the semilocal search for the defect's structures."]}}